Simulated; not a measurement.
{"formula": "Ca3Cu2Zn2Si4", "space_group": "Immm", "property": "optical response and colour of a metal", "method": {"name": "r²SCAN", "program": "dft", "known_error": "In our tests on 21 metals, its reflectance near 633 nm missed the measured one by 4 percentage points in the median, but by 19 to 28 in copper, TiN and AuAl₂, and in an earlier test by 38 in VN."}, "notes": ["The spectrum is that of independent particles, without local fields or spin–orbit coupling. The free electrons' damping isn't calculated, but taken as 0.1 eV. The transitions between bands are smeared by 0.1 eV, and their lifetimes, which would smooth peaks and dips, are left out.", "A reflectance is a flat surface's at normal incidence, and the colour is that of its mirror reflection in daylight. They and ε are means over polarisations. The film is free-standing and has that mean ε, and the sunlight is AM1.5G. The sphere is far smaller than the wavelength, and a value for a range is a mean over photon energy. The dip is the lowest clear local minimum from 390 to 750 nm, and its place is only rough.", "The lowest plasmon is taken as the first energy at which ε₁ rises through zero with an ε₂ under 2, or under 5 if that zero is sharp. The strongest peak of energy loss can lie far higher. Over 8 eV ε₁ often grazes zero, so the plasmon can be many eV wide, and another zero could have counted. Its energy hasn't been tested against measurement."], "values": {"unscreened_plasma_energy_of_free_electrons_eV": 4.11, "least_unscreened_plasma_energy_over_polarisations_eV": 3.19, "polarisation_of_plasmon_and_onset": "along a", "lowest_plasmon_eV": 14.33, "interband_onset_eV": null, "reflectance_percent": {"450 nm": 43, "550 nm": 35, "633 nm": 42, "650 nm": 43}, "permittivity_at_633_nm": {"ε1": 0.86, "ε2": 8.9}, "dip_in_reflectance": {"wavelength_nm": 540, "reflectance_percent": 35}, "interband_ε2": {"0.5 eV": 30, "0.75 eV": 27, "1 eV": 24, "1.25 eV": 20, "1.5 eV": 12, "2 eV": 8.4, "3 eV": 13, "5 eV": 9.3}, "colour_CIELAB": {"L*": 68, "a*": 7, "b*": -6, "C*": 9}, "sunlight_absorbed_by_an_opaque_piece_percent": 49, "daylight_through_a_10_nm_film_percent": 43, "width_of_hyperbolic_range_eV": 0.0, "absorption_of_a_small_sphere_in_water_um2_per_um3": {"400 to 700 nm": 16, "700 to 1350 nm": 10}, "mean_interband_ε2_from_800_to_2500_nm": 22}, "structure": {"cell": {"a": 4.143, "b": 4.114, "c": 24.169}, "sites": [["Ca", "2a", 0, 0, 0], ["Ca", "4j", 0.5, 0, 0.3475], ["Cu", "4i", 0, 0, 0.2506], ["Zn", "4j", 0.5, 0, 0.0983], ["Si", "4i", 0, 0, 0.4512], ["Si", "4j", 0.5, 0, 0.198]], "relaxed_in": "r²SCAN", "starting_structure": "a calculated one from the Open Quantum Materials Database"}, "ground_state": {"method": "r²SCAN", "program": "dft", "energy_above_hull_meV_per_atom": 42, "magnetic_order": "none"}, "notes_on_the_results": {"notes": ["The free electrons' plasma energy is 4.11 eV (4.6 along a, 4.4 along b and 3.2 along c). The plasmon is given for light polarised along a, where the crystal conducts best. That polarisation's ε₁ first rises through zero at 1.47 eV, but with an ε₂ of 5.8 that is too damped to count as a plasmon. The lowest zero that is sharp, or has little loss, is the plasmon at 14.33 eV.", "Up to 8 eV, the mean ε₂ of the transitions between bands has a local peak of 13 at 2.7 eV. For light polarised along a, the ε₂ of the transitions between bands is already over 1 at 0.3 eV, the lowest energy that is looked at, so no onset is given. A clear window, in which it stays under 1 just above the plasmon, is looked for only where the plasmon lies under 5 eV.", "At 633 nm, by axis, ε is 5.0 + 7.5i along a, 4.4 + 9.3i along b and −6.8 + 10i along c. Depending on the polarisation, it reflects 31% along a, 35% along b and 60% along c, a contrast of 29 points.", "Between 0.5 and 5 eV, a small sphere of it in water absorbs with its most prominent peak at 2.13 eV, where its cross-section for each volume is 18 μm² per μm³ and ε is −2.3 + 7.8i for the polarisation that absorbs most. By 5 eV that cross-section has risen further, to 56. The sphere's plasmon needs ε₁ near −3.5 and a small ε₂.", "From 3.03 eV to 4.80 eV, ε₁ is negative for one polarisation and positive for another, and that is the widest of several such stretches. But to count as hyperbolic it has to be larger in size than ε₂ in both, and no such range is 0.05 eV wide. Within that stretch it comes nearest at 4.31 eV, where ε is 2.0 + 9.3i along a, −2.5 + 12i along b and −1.5 + 7.5i along c."]}, "run_times": {"this_property": ["r²SCAN single point with independent-particle optics (11 atoms, 288 k-points, 133 bands, k·p interpolation between the k-points): 5.4 min on 4 vCPUs (Intel Xeon)."]}}